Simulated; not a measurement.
{"formula": "BiSiTe3", "space_group": "R-3", "property": "point defect", "of": {"defect": "O on Te's site"}, "method": {"name": "HSE06 supercell at one k-point, with the atoms held where r²SCAN+rVV10 left them after a search in PBEsol, and corrected for its size", "program": "VASP 6.6.1, with our DFT code for the band gap and the permittivities, and pydefect 0.10.1 for the correction"}, "notes": ["Charges from +2 to −2 were calculated, in a supercell of 50 atoms whose images lie 11.1 Å apart. There, at one mean-value k-point, away from Γ, VASP relaxed 15 defect structures with PBEsol, and then, with r²SCAN+rVV10, the best at each charge that the defect held. A relaxation stops, often at its first step in the second functional, once it is predicted to gain under 4 meV more in the first or 8 meV in the second, and that gain is counted. One that runs out of steps may have up to 50 meV left. The size correction (after Kumagai and Oba) uses a static permittivity of 10 to 33 by axis.", "An electron that might trap itself beside it wasn't sought. Only the nearest neighbours are listed, so longer bonds may be left out.", "The remaining notes are on the crystal's structure and ground state.", "The ground state's two gaps alone don't show whether spin–orbit coupling has inverted the bands.", "Without spin–orbit coupling, the gap in r²SCAN+rVV10 of a compound of Pb, Bi or Po can be far wider than the real one, as it is in PbTe and Bi₂Te₃.", "With spin–orbit coupling a gap in r²SCAN+rVV10 is usually too narrow, unless the bands are inverted, so it needn't be nearer the real one than the gap without."], "caution": "Some of these results are doubtful; see the notes after them.", "structure": {"cell": {"a": 7.302, "c": 21.84}, "sites": [["Bi", "6c", 0, 0, 0.1671], ["Si", "6c", 0, 0, 0.4471], ["Te", "18f", 0.002, 0.3272, 0.591]], "relaxed_in": "r²SCAN+rVV10", "starting_structure": "a calculated one from the Open Quantum Materials Database"}, "values": {"host_band_gap_eV": 1.24, "stable_charges": [0], "transition_levels": []}, "ground_state": {"method": "r²SCAN+rVV10", "program": "our DFT code", "energy_above_hull_meV_per_atom": 0, "magnetic_order": "none"}, "notes_on_the_results": {"notes": ["VASP then ran HSE06 on three of the defect's structures and on the perfect cell, with the atoms held. Those are the states that were stable in r²SCAN or might become so, and the hybrid hasn't tested any other charge. The valence-band top is the perfect cell's highest level, moved by r²SCAN's step from its k-point to the true top, and the gap of 1.2 eV is HSE06's by our DFT code. These values leave out spin–orbit coupling, which narrows the ground state's gap by 0.73 eV.", "The defect is neutral at every Fermi level, with no level found in the gap. No positive state was found to be stable in the gap. No negative state was found to be stable in the gap (though the crossing (0/−1) lies only 0.01 eV inside the conduction band).", "Counting from the valence-band top, the study from r²SCAN+rVV10's energies, in the same gap, has (0/−1) at 1.14 eV.", "At a charge of 0, it has 1 Si at 1.64 Å, where Te had 1 Si at 2.52 Å, and lies 1.1 Å off the site.", "At a charge of −1, HSE06 leaves a force of 0.7 eV/Å, net of any in the perfect cell, on an atom of a localised state that misses being stable by 0.01 eV, so that state might gain up to some tenths of an eV by relaxing."], "on_the_method": {"known_error": "This sort of defect wasn't checked systematically, but donors' levels deeper than 0.1 eV were 0.3 eV from measured ones on average, and anion vacancies' 0.5 eV."}}, "run_times": {"this_property": ["Our DFT code, r²SCAN single point, 2 runs (10 atoms): 7 s (32 k-points) and 12 s (5×5×5 k-mesh) on 4 vCPUs (AMD EPYC).", "Our DFT code, r²SCAN single point with band energies, 3 runs (10 atoms): from 7 s (32 k-points, bands at 4 k-points) to 21 s (32 k-points, bands at 51 k-points) on 4 vCPUs (AMD EPYC), summing to 38 s.", "Our DFT code, HSE06 single point with band energies (10 atoms, 4×4×4 k-mesh, bands at 2 k-points): 1.7 min on 16 vCPUs (AMD EPYC).", "Our DFT code, r²SCAN DFPT Γ-point phonons, permittivity and Born charges with their ground state (10 atoms, 81 k-points, further k-points of its own for the field's response): 97 s on 16 vCPUs (AMD EPYC).", "pydefect, finite-size charge corrections, 16 runs: 2 to 3 s each on 4 vCPUs (AMD EPYC), summing to 37 s.", "Its runs, timed or not, include those on the perfect crystal, and the semilocal search for the defect's structures."]}}